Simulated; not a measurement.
{"formula": "Tl2LaAcSe4", "space_group": "P2/m", "property": "effective masses", "method": {"name": "r²SCAN+rVV10 without spin–orbit coupling or phonons, as the bare bands' conductivity masses, averaged over each edge's carriers at 300 K", "program": "The DFT code and BoltzTraP2 26.3.1", "known_error": "In our tests against HSE06 with spin–orbit coupling, r²SCAN's mean masses were 8% off for the electrons of 12 semiconductors and 13% off for the holes of nine, which were mostly too light."}, "notes": ["A carrier's mass is the harmonic mean over directions.", "The distance to the next band is the least at one k-point, among the states within 0.1 eV of the edge.", "Spin–orbit coupling on its heavy atoms can change the masses markedly.", "Coordinates of k are in the reciprocal axes of the conventional cell.", "The remaining notes are on the crystal's structure and ground state.", "The gap in r²SCAN+rVV10 is typically 20 to 30% too narrow, by our tests."], "structure": {"cell": {"a": 7.734, "b": 4.464, "c": 8.015, "beta": 108.75}, "sites": [["Tl", "1a", 0, 0, 0], ["Tl", "1e", 0.5, 0.5, 0], ["La", "1f", 0, 0.5, 0.5], ["Ac", "1g", 0.5, 0, 0.5], ["Se", "2m", 0.232, 0, 0.7164], ["Se", "2n", 0.2529, 0.5, 0.28]], "relaxed_in": "r²SCAN+rVV10", "starting_structure": "a calculated one from the Alexandria database"}, "values": {"electron_mass_mₑ": 1.2, "electron_masses_by_direction_mₑ": {"at 10° from a": 0.86, "along b": 1.2, "at 10° from the normal to the ab plane": 1.7}, "electron_density_of_states_mass_mₑ": 1.3, "effective_density_of_conduction_states_at_300_K_per_cm3": 3.8e+19, "conduction_bottom_at": "zone-boundary point k = (0.5, 0.5, −0.5)", "distance_to_the_next_conduction_band_eV": 0.08, "hole_mass_mₑ": 0.37, "hole_masses_by_direction_mₑ": {"normal to the ab plane": 0.26, "along b": 0.46, "along a": 0.47}, "hole_density_of_states_mass_mₑ": 0.36, "effective_density_of_valence_states_at_300_K_per_cm3": 5.5e+18, "valence_top_at": "zone-boundary point k = (0, 0, 0.5)", "distance_to_the_next_valence_band_eV": 0.4}, "ground_state": {"method": "r²SCAN+rVV10", "program": "dft", "energy_above_hull_meV_per_atom": 18, "magnetic_order": "none"}, "run_times": {"this_property": ["r²SCAN+rVV10 single point with band energies, 6 runs (8 atoms, 36 k-points): from 6 s (bands at 63 k-points) to 33 s (bands at 320 k-points) on 16 vCPUs, summing to 2.1 min.", "BoltzTraP2, band interpolation and Boltzmann transport (8 atoms, 5 bands, 669 irreducible k-points): 28 s on 4 vCPUs (AMD EPYC).", "Together these used 35 vCPU-minutes."]}}